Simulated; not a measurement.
{"formula": "Bi4Si3O12", "space_group": "I-43d", "property": "Seebeck coefficient against doping and temperature", "of": {"carriers": "electrons"}, "method": {"name": "Boltzmann equation at a constant relaxation time, on HSE06's bands with spin–orbit coupling, as our own script fitted them to its levels and r²SCAN's", "program": "The DFT code and BoltzTraP2 26.3.1"}, "notes": ["BoltzTraP2 interpolated the bands from 29 k-points that symmetry leaves distinct, and misses further points near the edges by about 3 meV.", "Each mass is that of one parabolic band with as many electrons and the same conductivity or Seebeck coefficient.", "While one sign of carrier conducts, the coefficient depends on how the relaxation time changes with energy, and not on its length. The second set of values has scattering in proportion to the density of states, which in doped crystals missed measurements by more, nearly always falling short, and sometimes had the wrong sign.", "The highest power factor is sought among the dopings of 10¹⁷ to 10²¹ per cm³ that give the coefficient the carriers' own sign, and leave the Fermi level within 0.5 eV of the gap.", "Doping only moves the Fermi level in the static crystal's bands, which is crude at 10²¹ per cm³. Phonon drag and polarons are left out, and whether the crystal can be so doped or so heated isn't calculated.", "The remaining notes are on the crystal's structure and ground state.", "With spin–orbit coupling a gap in r²SCAN is usually too narrow, so it needn't be nearer the real one than the gap without."], "caution": "Some of these results are doubtful; see the notes after them.", "values": {"net_doping_per_cm3": [1e+18, 1e+19, 1e+20, 1e+21], "seebeck_coefficient_microvolt_per_K": {"300 K": [-706, -507, -308, -110], "600 K": [-756, -558, -360, -160], "900 K": [-788, -589, -391, -192]}, "seebeck_coefficient_with_scattering_by_density_of_states_microvolt_per_K": {"300 K": [-686, -487, -289, -90], "600 K": [-742, -544, -345, -147], "900 K": [-784, -586, -388, -192]}, "conductivity_over_relaxation_time_1e18_per_ohm_m_s": {"300 K": [0.0069, 0.069, 0.68, 5.5], "600 K": [0.0044, 0.044, 0.43, 3.7], "900 K": [0.0031, 0.031, 0.31, 2.7]}, "fermi_level_above_the_conduction_band_bottom_eV": {"300 K": [-0.17, -0.11, -0.05, 0.03], "600 K": [-0.38, -0.26, -0.14, -0.01], "900 K": [-0.61, -0.43, -0.25, -0.06]}, "conductivity_mass_in_electron_masses": {"300 K": [4.1, 4.1, 4.2, 5.1], "600 K": [6.5, 6.5, 6.6, 7.6], "900 K": [9.1, 9.1, 9.2, 10]}, "seebeck_mass_in_electron_masses": {"300 K": [5.2, 5.2, 5.1, 4.0], "600 K": [3.8, 3.8, 3.8, 3.4], "900 K": [3.3, 3.3, 3.2, 3.0]}, "highest_power_factor_over_relaxation_time_1e10_W_per_m_K2_s": {"300 K": 9.0, "600 K": 9.9, "900 K": 10}, "doping_at_that_power_factor_per_cm3": {"300 K": 4e+20, "600 K": 7e+20, "900 K": 1e+21}, "seebeck_coefficient_at_that_power_factor_microvolt_per_K": {"300 K": -189, "600 K": -194, "900 K": -195}, "gap_of_these_bands_eV": 4.72}, "structure": {"cell": {"a": 10.312}, "sites": [["Bi", "16c", 0.0839, 0.0839, 0.0839], ["Si", "12a", 0.375, 0, 0.25], ["O", "48e", 0.0379, 0.1178, 0.6904]], "relaxed_in": "r²SCAN", "starting_structure": "a measured one from the Crystallography Open Database"}, "ground_state": {"method": "r²SCAN", "program": "dft", "energy_above_hull_meV_per_atom": 0, "magnetic_order": "none"}, "notes_on_the_results": {"notes": ["The bands are r²SCAN's, corrected by a fit to HSE06's own levels at 22 k-points. Near the edges the fit misses a point that is left out of it by about 1 meV, on average.", "The bands have a gap of 4.72 eV, against a gap of 3.96 eV in r²SCAN with spin–orbit coupling.", "Within 0.3 eV of their bottom, the conduction bands have minima at a point near k = (0.79, 0.21, 0.21) (one valley, with one spin), at a point near k = (0.65, 0.02, 0) (one valley, with one spin, 0.01 eV higher), at a point near k = (0.67, 0, 0) (one valley, 0.09 eV higher), at a point near k = (0.85, 0.15, 0.12) (8 valleys, with one spin, 0.16 eV higher) and further off at other points. Here k is in the reciprocal axes of the conventional cell. Valleys with a barrier of under 15 meV between them count as one. Where the coupling parts the spins, a valley that is named for a point may lie beside it.", "The remaining notes are on the crystal's structure and ground state.", "The ground state's band edges weren't searched for again with spin–orbit coupling, so its gap with that may be too wide.", "Without spin–orbit coupling, a wide gap in r²SCAN of an oxide of Bi is typically within about 10% of the measured edge of absorption."], "on_the_method": {"known_error": "In our only tests with gaps over 1 eV in r²SCAN, on three oxides and TiCoSb, whose gaps reach 2.2 eV, it fell short of all 14 measured coefficients, typically by a third."}}, "run_times": {"this_property": ["r²SCAN+SOC single point with band energies, 5 runs (38 atoms, 3×3×3 k-mesh): from 23 s (bands at 3 k-points) to 1.8 min (bands at 33 k-points) on 16 vCPUs (AMD EPYC), summing to 4.4 min.", "Gaussian-process model of a hybrid's correction to the bands, 3 runs: 1 to 2 s each on 4 vCPUs (Intel Xeon), summing to 5 s.", "HSE06+SOC single point with band energies, 4 runs (38 atoms, 2×2×2 k-mesh, light settings): from 2.2 min (bands at 1 k-point) to 5.9 min (bands at 6 k-points) on 32 vCPUs (AMD EPYC), summing to 19 min.", "BoltzTraP2, band interpolation and Boltzmann transport (38 atoms, 40 bands, 29 irreducible k-points): 7 s on 4 vCPUs (Intel Xeon).", "BoltzTraP2, band interpolation and search for valleys (38 atoms, 40 bands, 29 irreducible k-points): 2 s on 4 vCPUs (Intel Xeon).", "Together these used 11 vCPU-hours."]}}